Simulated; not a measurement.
{"formula": "TlNdTe2", "space_group": "R-3m", "property": "surface energy and band edges", "of": {"face": "(1 0 -1 4)", "termination": "Te, with TlNd at 0.12 Å beneath it as cut"}, "method": {"name": "r²SCAN+rVV10 on a slab, with HSE06 for the band edges that are marked so", "program": "our DFT code", "known_error": "In our tests on ten faces, ionisation energies were on average 0.4 eV off in HSE06 and 0.8 in r²SCAN, and up to 1.1 and 1.7 too low (MgO), and seven faces' affinities 0.3 and 0.4 eV off on average, and up to 0.9 and 1.2; the surface energy is untested."}, "notes": ["The cut breaks 4.6 Nd–Te (3.18 Å) and 4.6 Tl–Te (3.44 Å) bonds per nm², for the two new faces together.", "The band edges leave out the 4f levels of Nd, which may really lie in the gap and set the ionisation energy or the affinity.", "The slab is bare and stoichiometric. A learned potential (PET-OMat) chose its cut and starting positions, from which r²SCAN+rVV10 relaxed it, with its middle held. A reconstruction may have been missed.", "The remaining notes are on the crystal's structure and ground state.", "Nd is calculated as trivalent, with its 4f electrons held in the core, so their moment and levels are left out. Its PAW file is pslibrary's, regenerated with an added f projector that was set by agreement with VASP.", "Without spin–orbit coupling, a narrow gap in r²SCAN+rVV10 of a compound of Sb, Te, Hg or Tl can be too wide as well as too narrow.", "With spin–orbit coupling a gap in r²SCAN+rVV10 is usually too narrow, so it needn't be nearer the real one than the gap without.", "The ground state's values with spin–orbit coupling are our DFT code's without it, plus the changes that VASP finds in r²SCAN, since our DFT code can't add it with our PAW files that hold 4f electrons in the core."], "caution": "The crystal's structure or ground state is in some doubt; see the notes after the results.", "values": {"surface_energy_J_per_m2": 0.42, "ionisation_energy_eV": 4.13, "electron_affinity_eV": 3.43, "ionisation_energy_hse06_eV": 4.16, "electron_affinity_hse06_eV": 3.23, "gap_at_face_eV": 0.71, "tensile_surface_stress_averaged_over_directions_N_per_m": 0.3, "outer_atoms_move_out_from_slab_middle_A": {"Te": 0.01}}, "structure": {"cell": {"a": 4.529, "c": 24.226}, "sites": [["Tl", "3a", 0, 0, 0], ["Nd", "3b", 0, 0, 0.5], ["Te", "6c", 0, 0, 0.2412]], "relaxed_in": "r²SCAN+rVV10", "starting_structure": "a calculated one from the Materials Project", "slab": {"atoms": 28, "thickness_A": 23.0, "surface_cell": {"a": 4.53, "b": 9.62, "gamma": 90.0}}}, "ground_state": {"method": "r²SCAN+rVV10", "program": "our DFT code", "energy_above_hull_meV_per_atom": 0, "magnetic_order_without_4f_moments": "none"}, "notes_on_the_results": {"notes": ["The values leave out spin–orbit coupling, which takes the crystal's gap from 0.71 to 0.60 eV, and can move both band edges.", "The remaining notes are on the crystal's structure and ground state.", "The ground state's band edges weren't searched for again with spin–orbit coupling, so its gap with that may be too wide."]}, "run_times": {"this_property": ["The learned potential PET-OMat, first guess at the structure, which DFT may not use (4 atoms): 9 s on 4 vCPUs (AMD EPYC).", "The learned potential PET-OMat, screening and relaxations of candidate slabs, 3 runs (at most 128 atoms): from 23 s (1 face) to 2.4 min (13 faces) on 16 vCPUs (AMD EPYC), summing to 3.4 min.", "Our DFT code, r²SCAN+rVV10 relaxation in a fixed cell, 6 runs (cell with vacuum): from 12 s (16 atoms, 15 k-points, 5 steps) to 43 s (40 atoms, 10 k-points, 4 steps) on 16 vCPUs (AMD EPYC), summing to 2.7 min.", "Our DFT code, r²SCAN+rVV10 single point, 7 runs (cell with vacuum): from 12 s (16 atoms, 28 k-points) to 36 s (40 atoms, 14 k-points) on 16 vCPUs (AMD EPYC), summing to 2.5 min.", "Our DFT code, r²SCAN+rVV10 single point, 5 runs: from 14 s (4 atoms, 231 k-points) to 31 s (20 atoms, 8 k-points, cell with vacuum) on 4 vCPUs (AMD EPYC), summing to 1.8 min.", "Our DFT code, r²SCAN+rVV10 single point with band energies, 3 runs (cell with vacuum): from 35 s (24 atoms, 28 k-points, bands at 22 k-points) to 60 s (40 atoms, 14 k-points, bands at 18 k-points) on 16 vCPUs (AMD EPYC), summing to 2.4 min.", "Our DFT code, r²SCAN+rVV10 single point with band energies, 2 runs (4 atoms, bands at 1 k-point): 8 s (108 k-points) and 10 s (196 k-points) on 4 vCPUs (AMD EPYC).", "Our DFT code, HSE06 single point with band energies (4 atoms, 108 k-points, bands at 1 k-point): 30 s on 16 vCPUs (AMD EPYC).", "Our DFT code, HSE06 single point, 3 runs (cell with vacuum): from 9.1 min (16 atoms, 12 k-points) to 3.2 h (28 atoms, 8 k-points) on 16 vCPUs (AMD EPYC), summing to 3.7 h.", "Together these used 62 vCPU-hours.", "These runs were for 3 cuts of its faces together."]}}